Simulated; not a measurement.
{"formula": "K4Al2Nb11O20F", "space_group": "I4/mmm", "property": "orbital make-up of the electronic states", "method": {"name": "r²SCAN, with Löwdin's projections of the states", "program": "our DFT code", "known_error": "In our tests on 61 crystals, our DFT code and VASP agreed within 0.05 eV on a centre and 1 point on a share nine times in ten, but another choice of orbitals often changes a share by 10 to 60% of itself, and typically moves a centre by 0.1 eV, or by 0.3 for an early metal's d and 0.7 for a metal's p."}, "notes": ["Our DFT code projects the states on free atoms' orbitals, made orthogonal by Löwdin's method, and our own script averages over energy, so counts and shares are approximate.", "A shell's centre is the mean energy of the middle 80% of its filled states, over all its element's atoms, and its marks are the means around their 10% and 90% points. Its count includes its share of the bonds, so a formally empty shell has one too.", "What a shell has below the lowest energy that is counted, as in the 2s bands of N, O and F, is left out, so its count can be short.", "Energies are from the valence-band top, and states are counted down to −12 eV, or −17 for K 3p. A shell may have gaps between its marks, so its centre is a mean and needn't be a level. Weight in a distant band can pull a mark far out, and the centre too.", "The shares of the highest filled and the lowest empty state are means over any states that are degenerate with them. Those within 0.3 eV can differ, since a flatter band nearby can outweigh that state.", "The rest of the states lies in shells that aren't named, such as most elements' outer s, or in no orbital, as between the atoms. Most metals' empty p shells aren't projected on, so their neighbours' counts and shares take in part of that weight."], "structure": {"cell": {"a": 8.799, "c": 12.672}, "sites": [["K", "8i", 0.3082, 0, 0], ["Al", "4d", 0, 0.5, 0.25], ["Nb", "2b", 0, 0, 0.5], ["Nb", "4e", 0, 0, 0.1844], ["Nb", "16m", 0.1616, 0.1616, 0.3377], ["O", "8h", 0.3299, 0.3299, 0], ["O", "16m", 0.1655, 0.1655, 0.1748], ["O", "16n", 0, 0.339, 0.3342], ["F", "2a", 0, 0, 0]], "relaxed_in": "r²SCAN", "starting_structure": "a calculated one from the Materials Project"}, "values": {"filled_shells": {"K 3p": {"electrons_per_atom": 6.0, "centre_eV": -14.27, "lower_mark_eV": -14.5, "upper_mark_eV": -14.2}, "Al 3p": {"electrons_per_atom": 0.6, "centre_eV": -6.3, "lower_mark_eV": -7.2, "upper_mark_eV": -3.8}, "Nb 4d": {"electrons_per_atom": 3.3, "centre_eV": -3.25, "lower_mark_eV": -6.8, "upper_mark_eV": -0.4}, "O 2p": {"electrons_per_atom": 5.0, "centre_eV": -5.04, "lower_mark_eV": -6.8, "upper_mark_eV": -3.3}, "F 2p": {"electrons_per_atom": 5.7, "centre_eV": -6.28, "lower_mark_eV": -7.0, "upper_mark_eV": -5.0}}, "shares_within_0.3_eV_of_the_valence_band_top_percent": {"Nb 4d": 77, "O 2p": 16, "F 2p": 1, "the rest": 6}, "shares_within_0.3_eV_of_the_conduction_band_bottom_percent": {"Nb 4d": 79, "O 2p": 16, "the rest": 5}, "shares_of_the_highest_filled_state_percent": {"Nb 4d": 81, "O 2p": 13, "F 2p": 1, "the rest": 5}, "shares_of_the_lowest_empty_state_percent": {"Nb 4d": 74, "O 2p": 20, "the rest": 6}}, "ground_state": {"method": "r²SCAN", "program": "our DFT code", "energy_above_hull_meV_per_atom": 0, "magnetic_order": "none"}, "notes_on_the_results": {"notes": ["The highest energy at which K 3p holds most of the states is −14.10 eV, and the next band begins 5.90 eV above that.", "The remaining notes are on the crystal's structure and ground state.", "At its size, the gap in r²SCAN is typically 20 to 40% too narrow, by our tests, and can be under half the real one."]}, "run_times": {"this_property": ["Our DFT code, r²SCAN single point with density of states (38 atoms, 5×5×5 k-mesh, 9×9×9 k-mesh for the density of states): 52 s on 16 vCPUs (AMD EPYC)."]}}